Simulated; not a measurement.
{"formula": "Sc2Pd2Ga", "space_group": "Immm", "property": "optical response and colour of a metal", "method": {"name": "r²SCAN", "program": "dft", "known_error": "In our tests on 21 metals, its reflectance near 633 nm missed the measured one by 4 percentage points in the median, but by 19 to 28 in copper, TiN and AuAl₂, and in an earlier test by 38 in VN."}, "notes": ["The spectrum is that of independent particles, without local fields or spin–orbit coupling. The free electrons' damping isn't calculated, but taken as 0.1 eV. The transitions between bands are smeared by 0.1 eV, and their lifetimes, which would smooth peaks and dips, are left out.", "A reflectance is a flat surface's at normal incidence, and the colour is that of its mirror reflection in daylight. They and ε are means over polarisations. The film is free-standing and has that mean ε, and the sunlight is AM1.5G. The sphere is far smaller than the wavelength, and a value for a range is a mean over photon energy. The dip is the lowest clear local minimum from 390 to 750 nm, and its place is only rough.", "The lowest plasmon is taken as the first energy at which ε₁ rises through zero with an ε₂ under 2, or under 5 if that zero is sharp. The strongest peak of energy loss can lie far higher. Over 8 eV ε₁ often grazes zero, so the plasmon can be many eV wide, and another zero could have counted. Its energy hasn't been tested against measurement."], "structure": {"cell": {"a": 4.286, "b": 5.471, "c": 7.712}, "sites": [["Sc", "4i", 0, 0, 0.2997], ["Pd", "4g", 0, 0.2622, 0], ["Ga", "2b", 0, 0.5, 0.5]], "relaxed_in": "r²SCAN", "starting_structure": "a calculated one from the Alexandria database"}, "values": {"unscreened_plasma_energy_of_free_electrons_eV": 4.35, "least_unscreened_plasma_energy_over_polarisations_eV": 2.21, "polarisation_of_plasmon_and_onset": "along a", "lowest_plasmon_eV": 12.66, "interband_onset_eV": null, "reflectance_percent": {"450 nm": 39, "550 nm": 44, "633 nm": 54, "650 nm": 55}, "permittivity_at_633_nm": {"ε1": -3.5, "ε2": 14}, "dip_in_reflectance": {"wavelength_nm": 450, "reflectance_percent": 39}, "interband_ε2": {"0.5 eV": 38, "0.75 eV": 34, "1 eV": 26, "1.25 eV": 21, "1.5 eV": 19, "2 eV": 13, "3 eV": 11, "5 eV": 7.8}, "plasmonic_quality_−ε1/ε2_at_633_nm": 0.24, "colour_CIELAB": {"L*": 73, "a*": 5, "b*": 7, "C*": 8}, "sunlight_absorbed_by_an_opaque_piece_percent": 44, "daylight_through_a_10_nm_film_percent": 36, "width_of_hyperbolic_range_eV": 0.0, "absorption_of_a_small_sphere_in_water_um2_per_um3": {"400 to 700 nm": 19, "700 to 1350 nm": 6.7}, "mean_interband_ε2_from_800_to_2500_nm": 27}, "ground_state": {"method": "r²SCAN", "program": "dft", "energy_above_hull_meV_per_atom": 55, "magnetic_order": "none"}, "notes_on_the_results": {"notes": ["The free electrons' plasma energy is 4.35 eV (5.5 along a, 2.2 along b and 4.7 along c). The plasmon is given for light polarised along a, where the crystal conducts best. That polarisation's ε₁ first rises through zero at 2.13 eV, but with an ε₂ of 7.0 that is too damped to count as a plasmon. The lowest zero that is sharp, or has little loss, is the plasmon at 12.66 eV.", "Up to 8 eV, the mean ε₂ of the transitions between bands has a local peak of 14 at 3.9 eV. For light polarised along a, the ε₂ of the transitions between bands is already over 1 at 0.3 eV, the lowest energy that is looked at, so no onset is given. A clear window, in which it stays under 1 just above the plasmon, is looked for only where the plasmon lies under 5 eV.", "At 633 nm, depending on the polarisation, it reflects 48% along a, 57% along b and 56% along c, a contrast of 10 points by the unrounded values.", "The absorption of a small sphere of it in water has no strong, clear peak between 0.5 and 5 eV, but rises to 69 μm² per μm³ by 5 eV. The sphere's plasmon needs ε₁ near −3.5 and a small ε₂.", "From 0.3 eV, the lowest energy that is looked at, to 1.77 eV, ε₁ is negative for one polarisation and positive for another, and that is the widest of several such stretches. But to count as hyperbolic it has to be larger in size than ε₂ in both, and no such range is 0.05 eV wide. Within that stretch it comes nearest at 0.52 eV, where ε is −99 + 62i along a, 32 + 46i along b and −82 + 43i along c."]}, "run_times": {"this_property": ["r²SCAN single point with independent-particle optics (5 atoms, 640 k-points, 320-point k-mesh for the optics, 84 bands, k·p interpolation between the k-points): 72 s on 4 vCPUs (AMD EPYC)."]}}